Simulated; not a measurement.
{"formula": "Ti3NbSb", "space_group": "P-1", "property": "orbital make-up of the electronic states", "method": {"name": "r²SCAN, with Löwdin's projections of the states", "program": "our DFT code", "known_error": "In our tests on 61 crystals, our DFT code and VASP agreed within 0.05 eV on a centre and 1 point on a share nine times in ten, but another choice of orbitals often changes a share by 10 to 60% of itself, and typically moves a centre by 0.1 eV, or by 0.3 for an early metal's d and 0.7 for a metal's p."}, "notes": ["Our DFT code projects the states on free atoms' orbitals, made orthogonal by Löwdin's method, and our own script averages over energy, so counts and shares are approximate.", "A shell's centre is the mean energy of the middle 80% of its filled states, over all its element's atoms, and its marks are the means around their 10% and 90% points. Its count includes its share of the bonds, so a formally empty shell has one too.", "Energies are from the Fermi level, and states are counted down to −17 eV. A shell may have gaps between its marks, so its centre is a mean and needn't be a level. Weight in a distant band can pull a mark far out, and the centre too.", "Densities of states are of both spins, and are converged to about 5%, except beside narrow peaks and in dips. Those at the Fermi level are averaged over about 0.1 eV, so beside a steep edge they take in its tail.", "The rest of the states lies in shells that aren't named, such as most elements' outer s, or in no orbital, as between the atoms. Most metals' empty p shells aren't projected on, so their neighbours' counts and shares take in part of that weight.", "These states are calculated without spin–orbit coupling, which would split Sb 5p."], "caution": "The crystal's structure or ground state is in some doubt; see the notes after the results.", "structure": {"cell": {"a": 4.939, "b": 5.698, "c": 6.939, "alpha": 79.4, "beta": 70.35, "gamma": 81.89}, "sites": [["Ti", "2i", 0.1391, 0.2908, 0.6145], ["Ti", "2i", 0.3805, 0.0987, 0.2032], ["Ti", "2i", 0.444, 0.6062, 0.1874], ["Nb", "1a", 0, 0, 0], ["Nb", "1c", 0, 0.5, 0], ["Sb", "2i", 0.2434, 0.7754, 0.6014]], "relaxed_in": "r²SCAN", "starting_structure": "a calculated one from the Alexandria database"}, "values": {"filled_shells": {"Ti 3d": {"electrons_per_atom": 2.9, "centre_eV": -1.31, "lower_mark_eV": -3.6, "upper_mark_eV": -0.3}, "Nb 4d": {"electrons_per_atom": 4.5, "centre_eV": -1.73, "lower_mark_eV": -3.6, "upper_mark_eV": -0.5}, "Sb 5s": {"electrons_per_atom": 1.5, "centre_eV": -10.58, "lower_mark_eV": -11.4, "upper_mark_eV": -7.7}, "Sb 5p": {"electrons_per_atom": 3.8, "centre_eV": -4.01, "lower_mark_eV": -5.6, "upper_mark_eV": -1.8}}, "states_at_the_fermi_level_per_eV_per_atom": 0.7, "mean_states_per_eV_per_atom_in_ranges_from_the_fermi_level": {"−1.5 to 0 eV": 1.17, "−0.3 to 0 eV": 0.95, "0 to 0.3 eV": 0.79, "0 to 1.5 eV": 0.96}, "shares_at_the_fermi_level_percent": {"Ti 3d": 73, "Nb 4d": 16, "Sb 5p": 2, "the rest": 9}, "states_at_the_fermi_level_per_eV_per_atom_of_its_element": {"Ti 3d": 0.84, "Nb 4d": 0.56, "Sb 5s": 0.011, "Sb 5p": 0.077}}, "ground_state": {"method": "r²SCAN", "program": "our DFT code", "energy_above_hull_meV_per_atom": 62, "magnetic_order": "antiferromagnetic", "kind_of_order_is_decided_in_this_method": false}, "notes_on_the_results": {"notes": ["Within 1.5 eV of the Fermi level the density of states, per eV and atom and averaged over about 0.1 eV, is highest (1.33) at −0.95 eV. Within 1.5 eV of the Fermi level it is lowest (0.68) at +0.05 eV.", "The remaining notes are on the crystal's structure and ground state.", "The magnetic order is undecided, since the lowest states are too close to rank with confidence. Only some starts reach its moments, and DFT often gives such a metal moments that the real one lacks, so this one's may not be real."]}, "run_times": {"this_property": ["Our DFT code, r²SCAN single point with density of states (20 atoms, 168 k-points, 840-point k-mesh for the density of states, spin-polarised): 8.2 min on 16 vCPUs (AMD EPYC)."]}}